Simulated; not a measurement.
{"formula": "K6HgF8", "space_group": "R-3", "property": "orbital make-up of the electronic states", "method": {"name": "r²SCAN, with Löwdin's projections of the states", "program": "our DFT code", "known_error": "In our tests on 61 crystals, our DFT code and VASP agreed within 0.05 eV on a centre and 1 point on a share nine times in ten, but another choice of orbitals often changes a share by 10 to 60% of itself, and typically moves a centre by 0.1 eV, or by 0.3 for an early metal's d and 0.7 for a metal's p."}, "notes": ["Our DFT code projects the states on free atoms' orbitals, made orthogonal by Löwdin's method, and our own script averages over energy, so counts and shares are approximate.", "A shell's centre is the mean energy of the middle 80% of its filled states, over all its element's atoms, and its marks are the means around their 10% and 90% points. Its count includes its share of the bonds, so a formally empty shell has one too.", "What a shell has below the lowest energy that is counted, as in the 2s bands of N, O and F, is left out, so its count can be short.", "Energies are from the valence-band top, and states are counted down to −12 eV, or −17 for K 3p and Hg 5d. A shell may have gaps between its marks, so its centre is a mean and needn't be a level. Weight in a distant band can pull a mark far out, and the centre too.", "The shares of the highest filled and the lowest empty state are means over any states that are degenerate with them. Those within 0.3 eV can differ, since a flatter band nearby can outweigh that state.", "These states are calculated without spin–orbit coupling, which would split Hg 5d.", "The remaining notes are on the crystal's structure and ground state.", "The gap of a halide in r²SCAN is typically 25 to 35% too narrow, by our tests."], "caution": "Some of these results are doubtful; see the notes after them.", "structure": {"cell": {"a": 7.698, "c": 15.709}, "sites": [["K", "18f", 0.0182, 0.4072, 0.9174], ["Hg", "3a", 0, 0, 0], ["F", "6c", 0, 0, 0.3395], ["F", "18f", 0.01, 0.2522, 0.0846]], "relaxed_in": "r²SCAN", "starting_structure": "a calculated one from the Alexandria database"}, "values": {"filled_shells": {"K 3p": {"electrons_per_atom": 6.0, "centre_eV": -10.41, "lower_mark_eV": -10.8, "upper_mark_eV": -10.1}, "Hg 5d": {"electrons_per_atom": 9.9, "centre_eV": -3.73, "lower_mark_eV": -4.4, "upper_mark_eV": -0.5}, "F 2p": {"electrons_per_atom": 5.8, "centre_eV": -1.16, "lower_mark_eV": -2.7, "upper_mark_eV": -0.2}}, "shares_within_0.3_eV_of_the_valence_band_top_percent": {"F 2p": 81, "Hg 5d": 17, "the rest": 2}, "shares_within_0.3_eV_of_the_conduction_band_bottom_percent": {"F 2p": 22, "the rest": 78}, "shares_of_the_highest_filled_state_percent": {"F 2p": 73, "Hg 5d": 26, "the rest": 1}, "shares_of_the_lowest_empty_state_percent": {"F 2p": 19, "the rest": 81}}, "ground_state": {"method": "r²SCAN", "program": "our DFT code", "energy_above_hull_meV_per_atom": 36, "magnetic_order": "none"}, "notes_on_the_results": {"notes": ["The highest energy at which K 3p holds most of the states is −10.01 eV, and the next band begins 5.55 eV above that.", "The rest of the states lies in shells that aren't named, such as most elements' outer s, or in no orbital, as between the atoms. At the conduction-band bottom it is so large that the named shells are a poor description. Most metals' empty p shells aren't projected on, so their neighbours' counts and shares take in part of that weight."]}, "run_times": {"this_property": ["Our DFT code, r²SCAN single point with density of states (15 atoms, 4×4×4 k-mesh, 9×9×9 k-mesh for the density of states): 34 s on 16 vCPUs (Intel Xeon)."]}}